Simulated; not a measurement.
{"formula": "FeRu2O6", "space_group": "P4_2/mnm", "property": "relaxed structure and formation energy", "method": {"name": "r²SCAN+U (U = 2.5 eV on Fe)", "program": "dft", "known_error": "On oxides and halides with a U in our tests, it missed measured formation enthalpies by 0.03 eV per atom and volumes by 1% on average. Its competing phases and elements may have used any of our builds. Put on one zero, their energies agreed within 0.13 meV per atom in nine of ten, but about one magnetic run in fifty ended in another state."}, "notes": ["A learned potential took the relaxation's first steps, and DFT finished it. No distortion of lower symmetry was looked for, except any that an order of spins or orbitals brings, so the crystal may be unstable against one.", "The hull is built from a list of measured and predicted phases of these elements, in the same method. Most of those were relaxed by a learned potential and then loosely by DFT, which in a few left the potential's cell as it was.", "The energies of the metals with a U, and of O₂, F₂ and Cl₂, each have a shift that is fitted to measured formation enthalpies.", "A label such as O1 counts that element's sites, in the structure's order.", "The formation energy is relative to Fe's fitted energy, hcp Ru and O₂'s fitted energy.", "Our list of phases has no other structure of this formula, so none was compared.", "The calculation leaves out spin–orbit coupling, which is strong on Ru, and can change or remove the moments, and with them the order and any gap.", "r²SCAN+U can choose the wrong magnetic order, or give one to a crystal that really has none."], "caution": "Some of these results are doubtful; see the notes after them.", "structure": {"cell": {"a": 4.544, "c": 9.163}, "sites": [["Fe", "2a", 0, 0, 0], ["Ru", "4e", 0, 0, 0.3309], ["O", "4f", 0.3111, 0.3111, 0], ["O", "8j", 0.3001, 0.3001, 0.3307]], "relaxed_in": "r²SCAN+U (U = 2.5 eV on Fe)", "before_relaxation": {"source": "a guess, made by putting other elements into another crystal's structure, and relaxing or resizing it with learned potentials", "space_group": "P4_2/mnm", "cell": {"a": 4.514, "c": 9.197}, "sites": [["Fe", "2a", 0, 0, 0], ["Ru", "4e", 0, 0, 0.3319], ["O", "4f", 0.3091, 0.3091, 0], ["O", "8j", 0.3031, 0.3031, 0.3318]]}}, "values": {"formation_energy_eV_per_atom": -1.363, "energy_above_hull_meV_per_atom": 0, "band_gap_eV": 0.0, "states_at_fermi_level_per_eV_per_atom": 0.2, "unenhanced_sommerfeld_coefficient_mJ_per_K2_per_mol_of_atoms": 0.47, "density_g_per_cm3": 6.21, "volume_Å3_per_atom": 10.51, "magnetic_order": "antiferromagnetic", "kind_of_order_is_decided_in_this_method": true, "net_moment_μB_per_formula_unit": 0.0, "dimensions_of_bonding": 3, "is_polar": false, "nearest_neighbours_Å": {"Ru–O": 1.93, "Fe–O": 2.0}, "neighbours": {"Fe": "6 O (2 at 2.00 and 4 at 2.01 Å) [FeO₆ octahedron, angles 79 to 101°]", "Ru": "6 O (2 at 1.93, 2 at 1.96 and 2 at 1.97 Å) [RuO₆ octahedron, angles 76 to 101°]", "O1": "2 Ru at 1.97 Å and 1 Fe at 2.00 Å", "O2": "2 Ru at 1.93 and 1.96 Å and 1 Fe at 2.01 Å"}, "shortest_distances_of_other_pairs_Å": {"Fe–Ru": 3.03, "Ru–Ru": 3.1}, "lowest_mixture_of_other_formulas": [{"formula": "FeRuO4", "space_group": "P2_1/c", "share_of_atoms": 0.667, "formation_energy_eV_per_atom": -1.389, "structure_is_from": "Alexandria"}, {"formula": "RuO2", "space_group": "P4_2/mnm", "share_of_atoms": 0.333, "formation_energy_eV_per_atom": -1.292, "structure_is_from": "the Materials Project"}], "energy_above_that_mixture_meV_per_atom": -6}, "notes_on_the_results": {"notes": ["The states at the Fermi level are averaged over about 0.1 eV. Its bands overlap so little that this average may be what gives it most of them, so they and the Sommerfeld coefficient are only rough.", "Through its 6 O, Fe shares edges with 2 Ru, and corners with 8 Ru. Through its 6 O, Ru shares edges with 1 Fe and 1 Ru, and corners with 4 Fe and 4 Ru (Ru–O–Ru 131°).", "The relaxed crystal is itself among the listed phases, one built by analogy with a form of Ru₂OsO₆.", "Occupations of the d shells' natural orbitals, out of 1 for each spin, with U = 2.5 eV on Fe: Fe, majority 1.00, 0.99 × 2, 0.98, 0.97 and minority 0.28, 0.26, 0.14, 0.10, 0.06.", "The electrons with a U may settle in several states, and this is the lowest that a search found in this cell.", "It has no gap, as the valence and conduction bands overlap, by at least 0.14 eV.", "The crystal comes out as a metal with its U, which suits insulators: a U favours moments, and an order of charges or orbitals that would open a gap can be missed."]}, "run_times": {"relaxation_and_ground_state": ["The learned potential PET-OMat, first guess at the structure, which DFT may not use (18 atoms): 9 s on 4 vCPUs (Intel Xeon).", "r²SCAN+U single point, 2 runs (18 atoms, spin-polarised): 46 s (75 k-points) and 62 s (150 k-points, light settings) on 4 vCPUs (AMD EPYC).", "r²SCAN+U single point, 5 runs (18 atoms, 150 k-points, spin-polarised, light settings): 29 s to 1.8 min each on 16 vCPUs (AMD EPYC), summing to 5.6 min.", "r²SCAN+U search for the lowest filling of the orbitals, 2 runs (18 atoms, 16 k-points, spin-polarised, light settings): 11 to 27 s each on 4 vCPUs.", "r²SCAN+U single point, 9 runs (18 atoms): from 8 s (150 k-points, light settings) to 22 s (144 k-points, spin-polarised, light settings) on 4 vCPUs, summing to 2.1 min.", "r²SCAN+U single point, 18 runs (spin-polarised): from 9 s (18 atoms, 150 k-points, light settings) to 43 s (18 atoms, 486 k-points) on 16 vCPUs (AMD EPYC), summing to 5.4 min.", "r²SCAN+U relaxation, 8 runs (spin-polarised): from 19 s (18 atoms, 192 k-points, 7 steps) to 62 s (18 atoms, 192 k-points, 8 steps) on 16 vCPUs (AMD EPYC), summing to 5.2 min.", "r²SCAN+U single point with band energies, 3 runs (18 atoms, 486 k-points, spin-polarised): from 24 s (bands at 58 k-points) to 64 s (bands at 670 k-points) on 16 vCPUs (AMD EPYC), summing to 2.1 min.", "Together these used 5.2 vCPU-hours."]}}